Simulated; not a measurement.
{"formula": "Rb5Cl2F3", "space_group": "C2/m", "property": "refractive index and optical absorption", "method": {"name": "r²SCAN+rVV10 by independent particles, moved to HSE06's gap, without excitons, local fields, phonons or spin–orbit coupling", "program": "dft", "known_error": "In our tests on 54 crystals with direct gaps over 1.2 eV, it missed the refractive index measured below the gap by 3% on average, while Abbe numbers were about a quarter too high, and absorption near the edge was often only half the measured."}, "notes": ["The onsets rest on HSE06's gap, which is too narrow in such halides, and leave out excitons, which lower a real edge and so take back part of that error. In our tests on five, that gap lay from 1.5 eV under the measured edge of absorption to 0.3 above it.", "The remaining notes are on the crystal's structure and ground state.", "The gap of a halide in r²SCAN+rVV10 is typically 25 to 35% too narrow, by our tests."], "structure": {"cell": {"a": 14.809, "b": 4.268, "c": 10.551, "beta": 125.22}, "sites": [["Rb", "2a", 0, 0, 0], ["Rb", "4i", 0.0795, 0, 0.4111], ["Rb", "4i", 0.3059, 0, 0.1853], ["Cl", "4i", 0.3282, 0, 0.7311], ["F", "2d", 0, 0.5, 0.5], ["F", "4i", 0.1162, 0, 0.8766]], "relaxed_in": "r²SCAN+rVV10", "starting_structure": "a calculated one from the Alexandria database"}, "values": {"refractive_index_at_long_wavelengths": 1.5, "electronic_permittivity": 2.24, "refractive_index_at_589_nm": 1.51, "birefringence_at_long_wavelengths": 0.002, "birefringence_at_589_nm": 0.002, "abbe_number": 63, "onset_of_direct_absorption_at_1_per_μm_eV": 6.68, "onset_above_band_gap_eV": 0.11, "onset_of_direct_absorption_at_10_per_μm_eV": 7.65, "direct_absorption_at_589_nm_per_μm": 0, "efficiency_of_an_ideal_solar_cell_0.5_μm_thick_by_direct_absorption_percent": 0.0}, "ground_state": {"method": "r²SCAN+rVV10", "program": "dft", "energy_above_hull_meV_per_atom": 25, "magnetic_order": "none"}, "notes_on_the_results": {"notes": ["Every transition is moved up by 0.89 eV, which makes the least direct gap 6.56 eV, as in HSE06. That is also its band gap.", "The transition across r²SCAN+rVV10's least direct gap, at Γ, is allowed: its Kane energy 2|p|²/m is 1.22 eV, as a mean over polarisations. Another strong transition lies only 0.12 eV higher, and isn't counted.", "Some polarisation reaches 1 per μm at 6.58 eV, and at 6.82 eV all of them do, a spread of 0.23 eV. The first polarisation lies along b and the last along a, 90° apart.", "Up to 14 eV, the mean ε₂, smoothed by 0.1 eV, has peaks of 2.1 at 9.3 eV and 2.1 at 12.2 eV."]}, "run_times": {"this_property": ["HSE06 single point with band energies (10 atoms, 24 k-points, bands at 1 k-point): 10 s on 16 vCPUs (Intel Xeon).", "r²SCAN+rVV10 single point with independent-particle optics (10 atoms, 81 k-points, 94 bands, k·p interpolation between the k-points): 56 s on 4 vCPUs (Intel Xeon).", "r²SCAN+rVV10 single point with independent-particle optics (10 atoms, 81 k-points, 1 k-point for the optics, 31 empty bands): 36 s on 4 vCPUs (Intel Xeon).", "Together these used 8.8 vCPU-minutes."]}}